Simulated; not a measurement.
{"material": "amorphous SiO₂/largely crystalline HfO₂ with an oxide layer of 50% Dy and 50% Lu", "family": "dipole layers between amorphous silica and largely crystalline hafnia", "design": {"dopant": "Lu", "codopant": "Dy", "share": 50}, "added_cations_1e14_per_cm2": {"Dy": 3.63, "Lu": 3.63}, "method": "Learned potentials made this structure. NEP89 quenched the two films, and PET-MAD relaxed them, and then, with every mass set to 25 u, melted the middle of the stack at 5000 K, held it at 3200 K for 4.5 ps, cooled it to 1400 K in 9 ps and then to 100 K, and relaxed it. r²SCAN in our DFT code at 500 eV (PAW, Γ point, dipole correction) then relaxed it for up to 12 steps, towards 0.12 eV/Å. Atoms tagged 0 stayed where the potentials put them, and those tagged 2 moved as one body. The undoped stacks' and crystalline oxides' values were calculated beforehand in our DFT code, with the same PAW files. A threshold shift is the vacuum step of a blank, which is the same stack with a layer of HfO₂, less this stack's. The learned potential is poor for open 4f shells, so it melted Y in place of Dy, and only the DFT relaxation tells the two apart. There Dy is trivalent, with its 4f electrons held in the core, so their levels are left out of the gap.", "check_against_measurements": "This method missed its check: for six elements, differences between mean shifts were 0.32 V off, where 0.25 was allowed and predicting no change gives 0.44. That supports a large change's direction, and not its size. The other quantities are unchecked. Measured with Dy alone, in other stacks: about −0.25 V from a 1 nm cap, of which an unknown share reached the interface (Van Elshocht et al., Journal of Vacuum Science and Technology B 27, 209, 2009). No measured shift was compared for Lu.", "limits": "There is no silicon channel, gate metal or fixed charge, and the layer was put at the interface by hand. The potentials have no explicit long-range electrostatics. PET-MAD's energies favour large dipoles more than r²SCAN's do, so it probably exaggerates differences between layers. The slab's free faces can set its gap. The melt's height is fixed by an assumed volume for each oxide, which the added thickness mostly repeats.", "note": "This is one small glass. Its step scatters from glass to glass by 0.6 to 1.2 V, depending on the layer, so only the mean of many is a prediction. A state's shares are as our DFT code divides it among the atoms, and another division would give other shares.", "caution": "Some of these results are doubtful; see the notes after them.", "zero_of_the_shifts": "The blank only adds HfO₂ to HfO₂, which should shift nothing, yet its vacuum step lies 0.26 ± 0.05 V from that of the stack with no layer, for an unknown cause. So the zero of these shifts is unsure by about that much, and those from the blank were mostly more negative than the measured ones.", "threshold_shift_of_all_cells_V": {"mean": -0.386, "standard_error": 0.072, "cells": 128, "mean_from_the_stack_with_no_layer": -0.121}, "r2SCAN": {"vacuum_step_hafnia_less_silica_eV": -1.834, "slab_gap_eV": 3.456, "highest_filled_state_shares": {"Si": 0.03, "O": 0.85, "Hf": 0.0, "Lu": 0.12, "Dy": 0.0}, "lowest_empty_state_shares": {"Si": 0.0, "O": 0.4, "Hf": 0.6, "Lu": 0.0, "Dy": 0.0}, "threshold_shift_V": 0.308, "largest_force_left_eV_per_angstrom": 0.083, "dopants": {"Dy": {"effective_coordination_number": 5.06, "oxygen_bond_angstrom": 2.257, "share_of_its_oxygens_on_Si": 0.22, "share_of_its_oxygens_on_Hf": 0.67}, "Lu": {"effective_coordination_number": 4.97, "oxygen_bond_angstrom": 2.194, "share_of_its_oxygens_on_Si": 0.5, "share_of_its_oxygens_on_Hf": 0.39}}, "Si_O_Si_bridges": 42, "oxygens_on_one_Si": 12, "O_O_bonds": 0}, "structure_from_the_learned_potentials": {"cell_angstrom": [10.5, 10.5, 29.0], "elements": "Si Si O O Si O Si O Si Si O O O O O O Si O O Si O O Si O O O O O Si O O O O Si O O Si Si O O Si O Si Si O O Si Si O O O O O O Si O O O O O O O Si O O Si O Si Si O O Si O O O Hf Hf O Hf Hf O Hf Hf O O O O O O Hf O O O O O O O O O Hf Hf O O O Hf Hf O O O Hf O O O O Hf O Hf O O Hf Hf O Hf Hf Hf Hf O O O O O Hf O Hf O O O O O Hf O O O Hf Lu Dy O O O Lu Lu O O Dy O O O Dy Lu O O O O Dy", "tags": "10101111000111100010000110110000000110011110001110101001110001100001000111221222111212212211122122212112111212222121112212112121112222112121112211111111111111111111", "positions_angstrom": [[9.787, 4.907, 10.852], [3.743, 7.962, 6.254], [7.147, 6.243, 13.36], [6.683, 7.696, 8.149], [9.443, 9.012, 12.179], [1.334, 7.936, 9.524], [6.381, 9.461, 11.954], [2.721, 5.632, 9.321], [7.82, 4.75, 7.307], [2.595, 2.684, 7.583], [5.491, 1.182, 6.42], [4.019, 1.002, 13.772], [4.762, 5.719, 12.486], [6.178, 0.339, 12.796], [6.112, 9.762, 10.381], [7.615, 5.301, 8.825], [2.109, 6.927, 8.563], [10.08, 1.79, 8.42], [6.364, 6.679, 10.616], [6.416, 6.373, 9.033], [4.412, 10.348, 8.382], [3.906, 3.559, 7.903], [4.159, 0.345, 6.846], [7.843, 8.95, 12.295], [5.472, 8.182, 12.491], [9.396, 4.462, 7.144], [2.922, 3.935, 12.711], [4.505, 1.137, 10.943], [6.806, 7.455, 6.537], [1.114, 6.364, 7.431], [6.284, 1.548, 8.917], [2.072, 2.208, 9.02], [2.573, 7.153, 5.402], [4.028, 4.717, 9.024], [5.128, 5.672, 8.371], [0.144, 3.916, 9.865], [10.207, 7.855, 9.593], [6.64, 1.864, 7.351], [7.368, 5.939, 6.282], [0.894, 1.846, 13.525], [10.187, 1.448, 12.506], [10.412, 4.776, 12.38], [9.499, 5.37, 16.306], [9.496, 8.738, 6.609], [3.752, 9.564, 5.954], [1.523, 3.654, 6.91], [4.957, 1.411, 12.518], [0.524, 2.366, 9.606], [4.48, 4.104, 10.44], [0.493, 5.216, 5.214], [5.37, 3.01, 12.636], [6.892, 3.44, 7.074], [8.267, 4.532, 11.169], [9.544, 8.254, 8.17], [1.056, 6.641, 5.839], [9.874, 6.395, 10.168], [9.769, 9.013, 10.61], [0.274, 1.546, 10.974], [3.296, 7.754, 7.818], [2.926, 1.389, 6.693], [8.011, 1.134, 6.954], [8.869, 2.247, 12.856], [4.32, 4.18, 12.049], [10.473, 7.84, 5.657], [5.292, 7.533, 5.921], [9.605, 1.288, 6.926], [10.063, 10.273, 6.544], [5.288, 0.467, 9.639], [0.107, 3.94, 6.206], [7.954, 8.522, 6.067], [10.096, 2.412, 5.817], [6.094, 6.655, 12.21], [3.26, 2.01, 19.269], [7.892, 5.466, 16.676], [1.848, 4.072, 21.969], [8.567, 0.57, 23.351], [7.047, 2.042, 18.006], [4.566, 7.576, 21.776], [3.32, 0.573, 23.36], [5.981, 2.322, 22.25], [2.246, 8.788, 14.054], [2.029, 9.235, 17.47], [0.63, 7.697, 14.594], [9.818, 4.075, 21.765], [0.246, 2.465, 19.802], [9.817, 0.574, 21.769], [4.616, 2.326, 23.727], [5.73, 9.288, 20.197], [4.566, 0.576, 21.773], [0.734, 5.823, 22.251], [5.041, 5.663, 15.414], [7.518, 9.356, 15.809], [5.535, 3.978, 18.06], [9.815, 7.574, 21.766], [1.847, 7.575, 21.97], [0.445, 9.442, 15.824], [9.865, 2.325, 23.725], [7.425, 9.324, 23.774], [7.424, 5.818, 23.78], [9.144, 9.903, 16.732], [5.981, 9.323, 22.253], [10.029, 7.769, 12.998], [5.742, 5.737, 20.154], [2.174, 2.323, 23.786], [9.851, 7.718, 19.648], [9.826, 0.547, 19.623], [3.322, 6.144, 19.49], [2.175, 9.323, 23.785], [0.749, 7.732, 18.284], [3.319, 7.573, 23.362], [7.096, 0.572, 21.959], [4.566, 4.08, 21.775], [1.846, 0.573, 21.972], [8.645, 1.257, 16.996], [0.734, 2.322, 22.254], [5.638, 2.327, 20.073], [6.945, 5.474, 18.516], [8.567, 6.103, 19.545], [9.866, 9.319, 23.725], [8.57, 7.569, 23.352], [9.77, 4.278, 19.615], [7.423, 2.32, 23.774], [4.625, 0.465, 19.608], [4.757, 7.623, 19.541], [0.733, 9.322, 22.254], [1.898, 6.028, 18.127], [7.097, 4.073, 21.96], [5.685, 0.451, 17.952], [0.372, 9.37, 20.276], [2.846, 4.182, 17.955], [7.093, 7.571, 21.967], [3.319, 4.072, 23.361], [9.865, 5.82, 23.722], [8.569, 4.07, 23.35], [0.612, 5.801, 20.044], [3.003, 0.232, 16.511], [4.616, 5.824, 23.737], [8.912, 9.178, 18.593], [2.173, 5.823, 23.781], [4.224, 3.873, 19.582], [5.986, 7.189, 17.978], [1.736, 6.06, 14.563], [4.618, 9.325, 23.731], [5.979, 5.82, 22.258], [1.246, 3.995, 13.95], [6.708, 7.224, 15.615], [8.017, 1.126, 19.523], [6.025, 2.191, 16.083], [2.673, 7.367, 16.809], [5.507, 0.05, 15.777], [8.404, 4.248, 13.186], [8.085, 3.705, 18.747], [9.784, 6.942, 15.983], [3.709, 7.119, 14.438], [10.038, 10.347, 12.853], [3.43, 9.246, 18.989], [9.732, 4.412, 15.044], [1.8, 2.188, 17.607], [2.145, 0.415, 14.496], [0.65, 0.294, 18.025], [2.372, 2.845, 15.629], [5.024, 8.54, 15.339], [10.485, 4.861, 17.612], [4.472, 3.708, 15.994]]}, "structure_after_r2SCAN": {"cell_angstrom": [10.5, 10.5, 29.0], "elements": "Si Si O O Si O Si O Si Si O O O O O O Si O O Si O O Si O O O O O Si O O O O Si O O Si Si O O Si O Si Si O O Si Si O O O O O O Si O O O O O O O Si O O Si O Si Si O O Si O O O Hf Hf O Hf Hf O Hf Hf O O O O O O Hf O O O O O O O O O Hf Hf O O O Hf Hf O O O Hf O O O O Hf O Hf O O Hf Hf O Hf Hf Hf Hf O O O O O Hf O Hf O O O O O Hf O O O Hf Lu Dy O O O Lu Lu O O Dy O O O Dy Lu O O O O Dy", "tags": "10101111000111100010000110110000000110011110001110101001110001100001000111221222111212212211122122212112111212222121112212112121112222112121112211111111111111111111", "positions_angstrom": [[9.739, 4.92, 10.786], [3.743, 7.962, 6.254], [7.209, 6.28, 13.309], [6.683, 7.696, 8.149], [9.468, 9.066, 12.131], [1.331, 7.921, 9.539], [6.394, 9.485, 11.951], [2.725, 5.632, 9.331], [7.82, 4.75, 7.307], [2.595, 2.684, 7.583], [5.491, 1.182, 6.42], [4.021, 1.128, 13.704], [4.81, 5.727, 12.435], [6.15, 0.359, 12.806], [6.098, 9.773, 10.389], [7.615, 5.301, 8.825], [2.109, 6.927, 8.563], [10.08, 1.79, 8.42], [6.394, 6.738, 10.598], [6.416, 6.373, 9.033], [4.412, 10.348, 8.382], [3.906, 3.559, 7.903], [4.159, 0.345, 6.846], [7.869, 9.026, 12.287], [5.51, 8.187, 12.502], [9.396, 4.462, 7.144], [2.973, 3.906, 12.593], [4.508, 1.167, 10.909], [6.806, 7.455, 6.537], [1.114, 6.364, 7.431], [6.284, 1.548, 8.917], [2.072, 2.208, 9.02], [2.573, 7.153, 5.402], [4.028, 4.717, 9.024], [5.128, 5.672, 8.371], [0.115, 3.954, 9.787], [10.202, 7.87, 9.587], [6.64, 1.864, 7.351], [7.368, 5.939, 6.282], [0.793, 1.98, 13.516], [10.136, 1.506, 12.471], [10.376, 4.779, 12.293], [9.504, 5.531, 16.109], [9.496, 8.738, 6.609], [3.752, 9.564, 5.954], [1.523, 3.654, 6.91], [4.973, 1.475, 12.454], [0.52, 2.403, 9.582], [4.555, 4.092, 10.396], [0.493, 5.216, 5.214], [5.451, 3.052, 12.576], [6.892, 3.44, 7.074], [8.227, 4.51, 11.122], [9.544, 8.254, 8.17], [1.056, 6.641, 5.839], [9.812, 6.426, 10.153], [9.768, 9.068, 10.564], [0.266, 1.612, 10.964], [3.296, 7.754, 7.818], [2.926, 1.389, 6.693], [8.011, 1.134, 6.954], [8.749, 2.191, 12.782], [4.38, 4.198, 11.987], [10.473, 7.84, 5.657], [5.292, 7.533, 5.921], [9.605, 1.288, 6.926], [10.063, 10.273, 6.544], [5.29, 0.471, 9.622], [0.107, 3.94, 6.206], [7.954, 8.522, 6.067], [10.096, 2.412, 5.817], [6.142, 6.658, 12.178], [3.276, 2.208, 18.999], [7.899, 5.656, 16.451], [1.808, 4.318, 21.693], [8.528, 0.817, 23.075], [7.097, 2.286, 17.651], [4.526, 7.823, 21.5], [3.281, 0.82, 23.084], [5.942, 2.569, 21.974], [2.274, 8.92, 13.757], [2.004, 9.489, 17.267], [0.731, 7.805, 14.445], [9.779, 4.322, 21.489], [0.225, 2.681, 19.572], [9.778, 0.82, 21.493], [4.577, 2.573, 23.451], [5.756, 9.546, 19.92], [4.527, 0.823, 21.497], [0.695, 6.07, 21.975], [5.072, 5.928, 15.295], [7.581, 9.597, 15.504], [5.536, 4.172, 17.791], [9.776, 7.821, 21.49], [1.807, 7.822, 21.694], [0.498, 9.62, 15.58], [9.825, 2.572, 23.449], [7.385, 9.57, 23.498], [7.385, 6.065, 23.504], [9.198, 10.168, 16.432], [5.942, 9.57, 21.977], [10.049, 7.801, 12.908], [5.691, 5.95, 19.876], [2.134, 2.57, 23.51], [9.819, 7.947, 19.367], [9.786, 0.788, 19.357], [3.285, 6.544, 19.16], [2.136, 9.57, 23.509], [0.776, 7.975, 18.08], [3.28, 7.82, 23.086], [7.057, 0.819, 21.683], [4.527, 4.327, 21.499], [1.807, 0.82, 21.696], [8.694, 1.527, 16.662], [0.694, 2.569, 21.978], [5.633, 2.567, 19.825], [6.938, 5.667, 18.282], [8.55, 6.312, 19.303], [9.826, 9.566, 23.449], [8.531, 7.816, 23.076], [9.774, 4.508, 19.356], [7.384, 2.567, 23.498], [4.683, 0.711, 19.301], [4.785, 7.884, 19.256], [0.693, 9.569, 21.978], [1.889, 6.274, 17.836], [7.057, 4.32, 21.684], [5.677, 0.752, 17.605], [0.314, 9.609, 20.002], [2.827, 4.42, 17.821], [7.054, 7.818, 21.691], [3.28, 4.319, 23.085], [9.826, 6.067, 23.446], [8.53, 4.317, 23.074], [0.594, 6.044, 19.787], [2.868, 0.528, 16.31], [4.577, 6.07, 23.461], [8.916, 9.376, 18.251], [2.134, 6.07, 23.505], [4.235, 4.069, 19.326], [6.057, 7.421, 17.731], [1.84, 6.184, 14.335], [4.579, 9.572, 23.455], [5.94, 6.067, 21.982], [1.292, 4.14, 13.82], [6.743, 7.46, 15.46], [7.963, 1.293, 19.181], [6.134, 2.471, 15.744], [2.561, 7.642, 16.449], [5.633, 0.284, 15.4], [8.359, 4.22, 13.144], [8.087, 3.912, 18.51], [9.852, 7.085, 15.805], [3.778, 7.342, 14.241], [10.093, 10.39, 12.812], [3.482, 9.496, 18.697], [9.746, 4.51, 14.906], [1.815, 2.406, 17.367], [2.086, 0.47, 14.291], [0.584, 0.525, 17.76], [2.433, 3.201, 15.475], [5.032, 8.791, 15.212], [10.492, 5.044, 17.399], [4.521, 3.941, 15.751]]}, "notes_on_the_results": {"known_limit": "Where our DFT code holds a lanthanide's 4f shell in the core, it uses pslibrary's PAW files with an added f projector. That projector was set by agreement with VASP, so a repeat in VASP isn't wholly independent. "}, "run_times": ["melt and quench of 2 cells with the learned potential PET-MAD, 64 runs (164 atoms): 3,044 to 5,144 s each on 4 vCPUs (AMD EPYC).", "r²SCAN relaxation in our DFT code, 128 runs (164 atoms): 127 to 1,263 s each on 16 vCPUs (AMD EPYC, Intel Xeon).", "HSE06 single point in our DFT code, 4 runs (164 atoms): 567 to 900 s each on 16 vCPUs (AMD EPYC)."]}